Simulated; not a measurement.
{"formula": "Ba4MnSb3O12", "space_group": "Im-3m", "property": "orbital make-up of the electronic states", "method": {"name": "r²SCAN+U (U = 1.7 eV on Mn), with Löwdin's projections of the states", "program": "our DFT code", "known_error": "In our tests on eleven compounds of Cr to Ni, VASP's U, which acts on other orbitals than our DFT code's, gave the d states 1 to 9 points more of the valence edge, in one made the lowest empty state another band's, and moved the d states' centre up by up to 0.4 eV and the anion's p down by up to 0.6 in the five where those were compared, while another choice of orbitals often changes a share by 10 to 60% of itself."}, "notes": ["Our DFT code projects the states on free atoms' orbitals, made orthogonal by Löwdin's method, and our own script averages over energy, so counts and shares are approximate.", "A shell's centre is the mean energy of the middle 80% of its filled states, over all its element's atoms, and its marks are the means around their 10% and 90% points. Its count includes its share of the bonds, so a formally empty shell has one too.", "What a shell has below the lowest energy that is counted, as in the 2s bands of N, O and F, is left out, so its count can be short.", "Energies are from the Fermi level, and states are counted down to −12 eV, or −17 for Ba 5p and Sb 5s. A shell may have gaps between its marks, so its centre is a mean and needn't be a level. Weight in a distant band can pull a mark far out, and the centre too.", "The U lowers the filled states of the shell that it acts on and raises the empty ones, so these figures depend on its size.", "Densities of states are of both spins, and are converged to about 5%, except beside narrow peaks and in dips. Those at the Fermi level are averaged over about 0.1 eV, so beside a steep edge they take in its tail.", "The rest of the states lies in shells that aren't named, such as most elements' outer s, or in no orbital, as between the atoms. Most metals' empty p shells aren't projected on, so their neighbours' counts and shares take in part of that weight.", "The empty d shell of Ba is projected on for the shares, and not for the counts.", "The d shell of Ba is wide enough to take in part of the neighbours' states, so its weight at the Fermi level can be too high.", "These states are calculated without spin–orbit coupling, which would split Ba 5p and Sb 5p.", "The remaining notes are on the crystal's structure and ground state.", "A non-collinear magnetic order, of which none was calculated, may be lower.", "r²SCAN+U can choose the wrong magnetic order, or give one to a crystal that really has none."], "caution": "The crystal's structure or ground state is in some doubt; see the notes after the results.", "values": {"filled_shells": {"Ba 5p": {"electrons_per_atom": 5.9, "centre_eV": -13.44, "lower_mark_eV": -13.7, "upper_mark_eV": -12.5}, "Mn 3d": {"electrons_per_atom": 5.1, "centre_eV": -4.22, "lower_mark_eV": -6.5, "upper_mark_eV": -2.4}, "Sb 5s": {"electrons_per_atom": 0.9, "centre_eV": -9.69, "lower_mark_eV": -12.2, "upper_mark_eV": -1.1}, "Sb 5p": {"electrons_per_atom": 1.1, "centre_eV": -7.39, "lower_mark_eV": -9.4, "upper_mark_eV": -4.8}, "O 2p": {"electrons_per_atom": 5.1, "centre_eV": -4.88, "lower_mark_eV": -7.8, "upper_mark_eV": -3.4}}, "states_at_the_fermi_level_per_eV_per_atom": 0.072, "mean_states_per_eV_per_atom_in_ranges_from_the_fermi_level": {"−1.5 to 0 eV": 0.032, "−0.3 to 0 eV": 0.062, "0 to 0.3 eV": 0.099, "0 to 1.5 eV": 0.092}, "shares_at_the_fermi_level_percent": {"O 2p": 41, "Sb 5s": 37, "Sb 5p": 5, "Mn 3d": 3, "Ba 5d": 1, "the rest": 13}, "states_at_the_fermi_level_per_eV_per_atom_of_its_element": {"Ba 5d": 0.003, "Mn 3d": 0.036, "Sb 5s": 0.18, "Sb 5p": 0.024, "O 2p": 0.049}}, "structure": {"cell": {"a": 8.305}, "sites": [["Ba", "8c", 0.25, 0.25, 0.25], ["Mn", "2a", 0, 0, 0], ["Sb", "6b", 0, 0.5, 0.5], ["O", "12d", 0.25, 0, 0.5], ["O", "12e", 0.2617, 0, 0]], "relaxed_in": "r²SCAN+U (U = 1.7 eV on Mn)", "starting_structure": "a calculated one from the Alexandria database"}, "ground_state": {"method": "r²SCAN+U", "program": "our DFT code", "energy_above_hull_meV_per_atom": 25, "magnetic_order": "antiferromagnetic"}, "notes_on_the_results": {"notes": ["Within 1.5 eV of the Fermi level the density of states, per eV and atom and averaged over about 0.1 eV, is highest (0.12) at +0.90 eV. Within 1.5 eV of the Fermi level it is lowest (0.008) at the lower end of that range.", "The remaining notes are on the crystal's structure and ground state.", "The electrons with a U may settle in several states, and this is the lowest that a search found in this cell.", "The crystal comes out as a metal with its U, which suits insulators: a U favours moments, and an order of charges or orbitals that would open a gap can be missed."]}, "run_times": {"this_property": ["Our DFT code, r²SCAN+U single point with density of states, 2 runs (40 atoms, 108 k-points, 600-point k-mesh for the density of states, spin-polarised): 6.2 to 6.4 min each on 16 vCPUs (AMD EPYC).", "Of these, the runs added for the analysis of the shells (methods run: r²SCAN+U) used 1.7 vCPU-hours.", "Of these, the runs added for the analysis of the Fermi level (methods run: r²SCAN+U) used 1.7 vCPU-hours.", "A calculation may also rest on runs that weren't added for it."]}}